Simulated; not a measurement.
{"formula": "CaY2Au", "space_group": "Cmcm", "property": "magnetic ground state among collinear orders", "method": {"name": "r²SCAN", "program": "dft", "known_error": "On metals with no moment on V to Ni or in an f shell in our tests, it told rightly whether a magnet has a net moment or is an antiferromagnet in 4 of 7, gave moments to 7 of 18 that have no magnetic order, and made weak magnets' moments several times too large. Its competing phases and elements may have used any of our builds. Put on one zero, their energies agreed within 0.13 meV per atom in nine of ten, but about one magnetic run in fifty ended in another state."}, "notes": ["The moments are spins alone, and a site's is that within a sphere whose radius is about 0.4 of its atom's shortest bond.", "The values with spin–orbit coupling rest on a further run, with no atom moved and the spins started along c. All the others leave it out.", "The polarisation is averaged over about 0.1 eV.", "r²SCAN can give a metal moments that are too large, or that the real one lacks, and can choose the wrong order."], "caution": "Some of these results are doubtful; see the notes after them.", "values": {"magnetic_order": "ferromagnetic", "kind_of_order_is_decided_in_this_method": true, "net_moment_μB_per_formula_unit": 1.02, "magnetisation_T": 0.099, "site_moments_μB": {"Ca": 0.09, "Y": 0.13}, "spin_polarisation_at_fermi_level_percent": 3, "with_spin_orbit": {"net_spin_moment_μB_per_formula_unit": 1.06}, "without_it_on_the_same_k_points": {"net_spin_moment_μB_per_formula_unit": 1.0}, "list_of_orders": [{"order": "parallel spins", "energy_meV_per_magnetic_atom": 0}, {"order": "no moments", "energy_meV_per_magnetic_atom": 63}]}, "structure": {"cell": {"a": 3.89, "b": 12.824, "c": 9.639}, "sites": [["Ca", "4c", 0, 0.0649, 0.25], ["Y", "8f", 0, 0.3548, 0.0587], ["Au", "4c", 0, 0.7552, 0.25]], "relaxed_in": "r²SCAN", "starting_structure": "a calculated one from the Alexandria database"}, "ground_state": {"method": "r²SCAN", "program": "dft", "energy_above_hull_meV_per_atom": 87}, "notes_on_the_results": {"notes": ["By their coarse meshes of k-points, the list's energies can be several meV off.", "This is the lowest state found from seven collinear starts. The list's distances and energies, per Y, are from rougher runs with fewer k-points, on the structure relaxed from parallel spins. With the two compared states relaxed and with the full k-points, the best other state lies 51 meV per Y higher. Most of the moment lies outside the spheres of the atoms that count as magnetic, so these energies aren't couplings between those atoms' spins."]}}